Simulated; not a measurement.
{"formula": "MgCrSn4", "space_group": "I4/mcm", "property": "magnetic moments under pressure", "method": {"name": "r²SCAN, from cells of slightly less and more volume with the shape and atoms relaxed, at 0 K", "program": "dft", "known_error": "In our tests of r²SCAN on three strongly magnetic metals, the net moment's fall with pressure was within 12% of the measured one in two of them, but three times too small in YFe₂, and in 29 crystals whose d ln m/d ln V was 1 or more, another meta-GGA found no magnetic order in half, and typically differed by a factor of two in the rest."}, "notes": ["The values leave out spin–orbit coupling.", "The remaining notes are on the crystal's structure and ground state.", "r²SCAN puts the magnetic metals Cr, Fe and Co too low in energy beside many of their compounds, so one that has been made can seem unstable, most of all where that element is among its competing phases. r²SCAN puts grey tin, the reference for Sn, about 0.1 eV per atom too far below white tin, the metal (against the real difference in Mehl et al., arXiv:2010.07168). So a metal's formation energy can be about 0.1 eV too high for each Sn atom, as our fit to measured intermetallics also finds, with a wide scatter. That changes its energy above the hull only where elemental Sn is a competing phase.", "r²SCAN can give a metal moments that are too large, or that the real one lacks, and can choose the wrong order."], "values": {"log_moment_slope_with_log_volume": 0.86, "hydrostatic_bulk_modulus_GPa": 51.4}, "structure": {"cell": {"a": 6.898, "c": 11.718}, "sites": [["Mg", "4c", 0, 0, 0], ["Cr", "4a", 0, 0, 0.25], ["Sn", "16l", 0.1561, 0.6561, 0.1361]], "relaxed_in": "r²SCAN", "starting_structure": "a calculated one from the Alexandria database"}, "ground_state": {"method": "r²SCAN", "program": "dft", "energy_above_hull_meV_per_atom": 108, "magnetic_order": "antiferromagnetic"}, "notes_on_the_results": {"notes": ["With 2% less and more volume (steps of 0.02 in ln V), and the shape and atoms relaxed, in the same magnetic order, the pressure changes by +1.08 and −0.98 GPa, which is a bulk modulus of 51.4 GPa. Each 1% of volume changes a by 0.34% and c by 0.31%.", "The integral of the spin density's size, which is 0.74 μB per atom, changes by −1.79% when squeezed and by +1.65% when stretched, so d ln m/d ln V is 0.86."]}, "run_times": {"this_property": ["r²SCAN relaxation in a fixed cell, 7 runs (24 atoms, 150 k-points, spin-polarised): from 41 s (2 steps) to 90 s (4 steps) on 16 vCPUs (Intel Xeon), summing to 7.3 min."]}}